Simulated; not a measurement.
{"material": "amorphous SiO₂/largely crystalline HfO₂ with an oxide layer of 75% Li and 25% Mo", "family": "dipole layers between amorphous silica and largely crystalline hafnia", "design": {"dopant": "Mo", "codopant": "Li", "share": 75}, "added_cations_1e14_per_cm2": {"Li": 5.44, "Mo": 1.81}, "method": "Learned potentials made this structure. NEP89 quenched the two films, and PET-MAD relaxed them, and then, with every mass set to 25 u, melted the middle of the stack at 5000 K, held it at 3200 K for 4.5 ps, cooled it to 1400 K in 9 ps and then to 100 K, and relaxed it. r²SCAN at 500 eV (PAW, Γ point, dipole correction) then relaxed it for up to 12 steps, towards 0.12 eV/Å. Atoms tagged 0 stayed where the potentials put them, and those tagged 2 moved as one body. The undoped stacks' and crystalline oxides' values were calculated beforehand in the DFT code, with the same PAW files. A threshold shift is the vacuum step of a blank, which is the same stack with a layer of HfO₂, less this stack's.", "check_against_measurements": "This method missed its check: for six elements, differences between mean shifts were 0.32 V off, where 0.25 was allowed and predicting no change gives 0.44. That supports a large change's direction, and not its size. The other quantities are unchecked. No measured shift was compared for Li. No measured shift was compared for Mo.", "limits": "There is no silicon channel, gate metal or fixed charge, and the layer was put at the interface by hand. The potentials have no explicit long-range electrostatics. PET-MAD's energies favour large dipoles more than r²SCAN's do, so it probably exaggerates differences between layers. The slab's free faces can set its gap. The melt's height is fixed by an assumed volume for each oxide, which the added thickness mostly repeats.", "note": "This is one small glass. Its step scatters from glass to glass by 0.6 to 1.2 V, depending on the layer, so only the mean of many is a prediction. A state's shares are as the DFT code divides it among the atoms, and another division would give other shares.", "zero_of_the_shifts": "The blank only adds HfO₂ to HfO₂, which should shift nothing, yet its vacuum step lies 0.26 ± 0.05 V from that of the stack with no layer, for an unknown cause. So the zero of these shifts is unsure by about that much, and those from the blank were mostly more negative than the measured ones.", "threshold_shift_of_all_cells_V": {"mean": -0.818, "standard_error": 0.082, "cells": 128, "mean_from_the_stack_with_no_layer": -0.553}, "r2SCAN": {"vacuum_step_hafnia_less_silica_eV": 0.205, "slab_gap_eV": 1.93, "highest_filled_state_shares": {"O": 0.95, "Si": 0.0, "Hf": 0.05, "Li": 0.0, "Mo": 0.0}, "lowest_empty_state_shares": {"O": 0.36, "Si": 0.01, "Hf": 0.01, "Li": 0.0, "Mo": 0.62}, "threshold_shift_V": -1.203, "largest_force_left_eV_per_angstrom": 0.092, "dopants": {"Li": {"effective_coordination_number": 3.35, "oxygen_bond_angstrom": 1.989, "share_of_its_oxygens_on_Si": 0.44, "share_of_its_oxygens_on_Hf": 0.61}, "Mo": {"effective_coordination_number": 4.52, "oxygen_bond_angstrom": 1.841, "share_of_its_oxygens_on_Si": 0.22, "share_of_its_oxygens_on_Hf": 0.56}}, "Si_O_Si_bridges": 42, "oxygens_on_one_Si": 12, "O_O_bonds": 0}, "structure_from_the_learned_potentials": {"cell_angstrom": [10.5, 10.5, 29.0], "elements": "O O Si Si Si Si O Si O O O Si O O O O O O O O Si Si Si Si O O O O O O O Si O O O O O O Si O Si O O O Si Si Si Si O O Si Si Si O O O Si O O O O O O Si Si Si O O O O O O Hf O O O Hf O Hf O O Hf Hf O Hf O O O O Hf O Hf Hf O O O O O O O O O O O O O O O O Hf O O Hf Hf O Hf O O O O Hf Hf Hf O Hf Hf Hf Hf O O O O O O Hf O O O O Hf Hf O O Hf O O Li O O Li O Li Li Mo Li Li Mo O O O O", "tags": "01000011111001110101001001000010001001101101101111101111101100010011000011211122222122212221112211222121211111121222211212121221121122211211212111111111111111111", "positions_angstrom": [[1.488, 1.186, 7.279], [3.473, 1.394, 10.325], [5.208, 3.607, 6.623], [2.001, 6.512, 8.844], [0.108, 1.765, 7.973], [2.524, 10.424, 7.053], [8.937, 2.314, 11.0], [6.827, 2.351, 15.995], [5.03, 0.338, 14.176], [3.686, 8.718, 13.137], [6.483, 2.291, 17.606], [10.142, 4.735, 8.273], [2.964, 9.984, 8.572], [9.755, 7.93, 10.024], [4.729, 9.68, 10.66], [8.359, 9.076, 13.797], [0.076, 7.246, 5.479], [8.342, 5.939, 14.391], [6.92, 10.474, 6.491], [6.143, 8.765, 12.849], [5.449, 0.636, 6.825], [6.545, 5.991, 6.764], [2.645, 1.342, 11.743], [3.738, 6.014, 6.488], [5.057, 3.62, 8.239], [6.772, 3.863, 10.173], [7.717, 6.801, 6.009], [5.443, 2.107, 6.146], [2.614, 6.814, 5.655], [1.752, 9.341, 6.121], [2.409, 6.927, 10.338], [5.653, 4.68, 9.302], [9.348, 0.839, 7.464], [1.266, 7.563, 7.848], [8.088, 6.994, 12.024], [9.539, 5.99, 7.453], [3.376, 6.123, 8.073], [4.834, 7.206, 11.362], [8.286, 3.77, 10.724], [9.103, 8.836, 6.594], [4.763, 8.699, 11.954], [0.514, 2.049, 9.472], [10.342, 3.314, 7.493], [10.009, 10.496, 10.478], [4.349, 1.772, 14.406], [9.23, 7.217, 6.408], [2.176, 9.333, 13.247], [7.726, 8.519, 12.446], [4.425, 5.026, 10.314], [9.146, 4.615, 9.594], [10.354, 1.532, 10.83], [4.172, 0.146, 9.45], [3.635, 6.152, 11.184], [5.554, 2.743, 14.997], [8.311, 4.471, 12.16], [2.877, 6.585, 15.109], [8.845, 5.8, 12.89], [7.96, 9.428, 8.688], [2.249, 10.286, 11.921], [7.831, 9.434, 11.156], [6.523, 4.466, 6.197], [3.907, 4.44, 6.06], [3.986, 0.092, 6.306], [8.972, 9.305, 10.012], [1.427, 7.761, 6.231], [8.323, 10.082, 7.262], [3.487, 2.054, 12.966], [1.071, 1.949, 11.862], [5.176, 6.732, 6.298], [1.083, 5.178, 8.884], [6.45, 5.825, 8.415], [5.37, 0.556, 8.445], [7.315, 1.248, 19.119], [2.092, 0.361, 19.979], [7.372, 4.245, 21.698], [10.444, 5.901, 12.644], [9.134, 9.551, 17.855], [2.331, 8.769, 16.525], [7.373, 8.025, 23.077], [0.378, 6.779, 21.496], [3.873, 4.25, 21.708], [5.623, 5.361, 21.982], [3.871, 8.028, 23.083], [10.476, 3.209, 18.841], [5.623, 0.117, 21.99], [0.373, 4.249, 21.708], [9.122, 1.48, 23.47], [0.542, 10.226, 17.863], [2.122, 1.484, 23.477], [3.872, 2.78, 23.101], [5.623, 1.482, 23.468], [0.283, 5.166, 18.962], [7.387, 6.761, 19.37], [3.894, 7.341, 18.063], [2.123, 9.177, 23.514], [2.122, 3.929, 23.521], [3.826, 0.081, 17.694], [3.188, 1.901, 15.518], [9.119, 3.925, 23.519], [0.375, 9.503, 21.698], [3.865, 1.531, 21.514], [5.768, 5.456, 19.828], [2.121, 6.734, 23.461], [5.509, 0.484, 19.746], [7.371, 1.527, 21.512], [9.095, 5.498, 19.871], [0.513, 1.796, 15.76], [2.922, 5.16, 17.295], [7.169, 10.104, 18.014], [8.952, 6.437, 16.186], [2.025, 1.899, 18.007], [3.861, 6.779, 21.497], [6.579, 9.763, 14.792], [0.374, 8.027, 23.082], [5.625, 9.173, 23.509], [2.123, 0.123, 21.995], [7.373, 9.5, 21.691], [6.018, 8.146, 19.454], [9.127, 0.304, 19.894], [3.871, 9.504, 21.698], [5.287, 9.18, 18.017], [0.372, 2.78, 23.102], [3.686, 1.413, 19.267], [9.124, 6.73, 23.45], [0.408, 1.28, 19.282], [9.123, 5.36, 21.982], [2.122, 5.367, 21.986], [3.924, 5.227, 19.085], [4.115, 3.29, 18.877], [5.626, 3.926, 23.52], [1.77, 10.225, 14.516], [1.008, 6.952, 17.983], [5.621, 6.732, 23.448], [0.374, 1.532, 21.515], [7.372, 2.778, 23.098], [2.089, 5.264, 19.893], [9.135, 8.445, 16.239], [9.121, 9.17, 23.507], [10.092, 4.948, 17.029], [9.784, 2.907, 16.745], [9.124, 0.117, 21.991], [1.398, 4.337, 14.36], [7.371, 6.773, 21.494], [2.008, 0.433, 16.478], [5.795, 8.693, 16.176], [2.85, 5.722, 12.511], [3.074, 3.267, 16.978], [9.028, 8.1, 19.139], [9.047, 1.404, 17.815], [8.547, 6.569, 9.948], [7.494, 6.277, 17.446], [0.557, 7.465, 11.378], [10.224, 8.724, 14.54], [2.48, 7.059, 16.917], [1.56, 2.378, 14.286], [0.142, 8.142, 20.141], [1.497, 5.995, 13.939], [0.387, 6.719, 15.168], [7.348, 0.877, 15.52], [1.154, 8.11, 13.067], [8.094, 3.34, 15.805]]}, "structure_after_r2SCAN": {"cell_angstrom": [10.5, 10.5, 29.0], "elements": "O O Si Si Si Si O Si O O O Si O O O O O O O O Si Si Si Si O O O O O O O Si O O O O O O Si O Si O O O Si Si Si Si O O Si Si Si O O O Si O O O O O O Si Si Si O O O O O O Hf O O O Hf O Hf O O Hf Hf O Hf O O O O Hf O Hf Hf O O O O O O O O O O O O O O O O Hf O O Hf Hf O Hf O O O O Hf Hf Hf O Hf Hf Hf Hf O O O O O O Hf O O O O Hf Hf O O Hf O O Li O O Li O Li Li Mo Li Li Mo O O O O", "tags": "01000011111001110101001001000010001001101101101111101111101100010011000011211122222122212221112211222121211111121222211212121221121122211211212111111111111111111", "positions_angstrom": [[1.488, 1.186, 7.279], [3.467, 1.369, 10.34], [5.208, 3.607, 6.623], [2.001, 6.512, 8.844], [0.108, 1.765, 7.973], [2.524, 10.424, 7.053], [8.92, 2.254, 10.941], [6.788, 2.235, 15.992], [4.972, 0.206, 14.233], [3.642, 8.651, 13.105], [6.427, 2.146, 17.596], [10.142, 4.735, 8.273], [2.964, 9.984, 8.572], [9.73, 7.878, 9.987], [4.724, 9.65, 10.638], [8.335, 8.96, 13.779], [0.076, 7.246, 5.479], [8.248, 5.86, 14.336], [6.92, 10.474, 6.491], [6.11, 8.734, 12.818], [5.449, 0.636, 6.825], [6.545, 5.991, 6.764], [2.624, 1.28, 11.756], [3.738, 6.014, 6.488], [5.057, 3.62, 8.239], [6.771, 3.827, 10.129], [7.717, 6.801, 6.009], [5.443, 2.107, 6.146], [2.614, 6.814, 5.655], [1.752, 9.341, 6.121], [2.405, 6.919, 10.334], [5.653, 4.68, 9.302], [9.348, 0.839, 7.464], [1.266, 7.563, 7.848], [7.999, 6.922, 11.962], [9.539, 5.99, 7.453], [3.376, 6.123, 8.073], [4.806, 7.171, 11.347], [8.277, 3.717, 10.692], [9.103, 8.836, 6.594], [4.728, 8.664, 11.934], [0.519, 2.026, 9.471], [10.342, 3.314, 7.493], [10.019, 10.45, 10.451], [4.31, 1.652, 14.434], [9.23, 7.217, 6.408], [2.13, 9.258, 13.223], [7.684, 8.453, 12.422], [4.421, 5.004, 10.309], [9.143, 4.591, 9.584], [10.352, 1.485, 10.816], [4.172, 0.146, 9.45], [3.607, 6.113, 11.188], [5.517, 2.63, 14.994], [8.264, 4.39, 12.136], [2.797, 6.453, 15.073], [8.776, 5.739, 12.845], [7.96, 9.428, 8.688], [2.214, 10.226, 11.899], [7.841, 9.391, 11.154], [6.523, 4.466, 6.197], [3.907, 4.44, 6.06], [3.986, 0.092, 6.306], [8.971, 9.266, 10.006], [1.427, 7.761, 6.231], [8.323, 10.082, 7.262], [3.474, 1.954, 12.985], [1.055, 1.896, 11.857], [5.176, 6.732, 6.298], [1.083, 5.178, 8.884], [6.45, 5.825, 8.415], [5.37, 0.556, 8.445], [7.263, 1.097, 19.111], [2.017, 0.177, 19.949], [7.302, 4.045, 21.672], [10.362, 5.866, 12.575], [9.07, 9.367, 17.864], [2.298, 8.622, 16.493], [7.302, 7.826, 23.051], [0.307, 6.579, 21.47], [3.802, 4.051, 21.682], [5.552, 5.162, 21.956], [3.8, 7.829, 23.057], [10.484, 3.082, 18.81], [5.552, -0.083, 21.964], [0.302, 4.05, 21.682], [9.052, 1.28, 23.444], [0.462, 10.091, 17.813], [2.051, 1.285, 23.451], [3.802, 2.581, 23.075], [5.552, 1.282, 23.442], [0.211, 5.039, 18.952], [7.322, 6.54, 19.339], [3.852, 7.224, 18.081], [2.052, 8.977, 23.488], [2.052, 3.729, 23.495], [3.773, -0.075, 17.672], [3.137, 1.79, 15.534], [9.048, 3.725, 23.493], [0.305, 9.304, 21.672], [3.794, 1.332, 21.488], [5.714, 5.258, 19.801], [2.05, 6.535, 23.435], [5.452, 0.288, 19.712], [7.3, 1.327, 21.486], [8.997, 5.264, 19.842], [0.467, 1.691, 15.773], [2.913, 5.037, 17.26], [7.135, 9.967, 17.989], [8.839, 6.281, 16.16], [1.98, 1.734, 18.012], [3.79, 6.58, 21.471], [6.553, 9.644, 14.805], [0.304, 7.827, 23.056], [5.554, 8.973, 23.483], [2.052, -0.077, 21.969], [7.302, 9.3, 21.665], [6.016, 7.977, 19.415], [9.068, 0.108, 19.86], [3.8, 9.304, 21.672], [5.254, 9.04, 18.023], [0.302, 2.58, 23.076], [3.621, 1.233, 19.258], [9.053, 6.53, 23.424], [0.345, 1.132, 19.263], [9.052, 5.161, 21.956], [2.052, 5.167, 21.96], [3.864, 5.055, 19.08], [4.041, 3.123, 18.869], [5.555, 3.727, 23.494], [1.73, 10.139, 14.498], [0.996, 6.823, 17.996], [5.55, 6.533, 23.422], [0.304, 1.332, 21.489], [7.302, 2.578, 23.072], [2.024, 5.076, 19.866], [9.008, 8.285, 16.228], [9.051, 8.97, 23.481], [10.036, 4.849, 17.018], [9.74, 2.793, 16.751], [9.053, -0.083, 21.965], [1.276, 4.246, 14.293], [7.3, 6.574, 21.468], [1.962, 0.28, 16.481], [5.757, 8.57, 16.173], [2.795, 5.643, 12.478], [3.043, 3.111, 17.007], [8.997, 7.874, 19.1], [8.993, 1.312, 17.838], [8.496, 6.534, 9.963], [7.382, 6.081, 17.404], [0.497, 7.378, 11.382], [10.15, 8.58, 14.535], [2.455, 6.922, 16.931], [1.53, 2.307, 14.354], [0.096, 7.974, 20.139], [1.427, 5.914, 13.922], [0.273, 6.62, 15.112], [7.317, 0.764, 15.508], [1.111, 8.036, 13.04], [8.047, 3.237, 15.808]]}, "run_times": ["melt and quench of 2 cells with the learned potential PET-MAD, 64 runs (161 atoms): 2,026 to 5,312 s each on 4 vCPUs (AMD EPYC, Intel Xeon).", "r²SCAN relaxation, 128 runs (161 atoms): 101 to 1,311 s each on 16 vCPUs (AMD EPYC, Intel Xeon).", "HSE06 single point, 4 runs (161 atoms): 416 to 1,036 s each on 16 vCPUs (AMD EPYC, Intel Xeon)."]}